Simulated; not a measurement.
{"material": "amorphous SiO₂/largely crystalline HfO₂ with an oxide layer of 50% Al and 50% Ca", "family": "dipole layers between amorphous silica and largely crystalline hafnia", "design": {"dopant": "Ca", "codopant": "Al", "share": 50}, "added_cations_1e14_per_cm2": {"Al": 3.63, "Ca": 3.63}, "method": "Learned potentials made this structure. NEP89 quenched the two films, and PET-MAD relaxed them, and then, with every mass set to 25 u, melted the middle of the stack at 5000 K, held it at 3200 K for 4.5 ps, cooled it to 1400 K in 9 ps and then to 100 K, and relaxed it. r²SCAN at 500 eV (PAW, Γ point, dipole correction) then relaxed it for up to 12 steps, towards 0.12 eV/Å. Atoms tagged 0 stayed where the potentials put them, and those tagged 2 moved as one body. The undoped stacks' and crystalline oxides' values were calculated beforehand in the DFT code, with the same PAW files. A threshold shift is the vacuum step of a blank, which is the same stack with a layer of HfO₂, less this stack's.", "check_against_measurements": "This method missed its check: for six elements, differences between mean shifts were 0.32 V off, where 0.25 was allowed and predicting no change gives 0.44. That supports a large change's direction, and not its size. The other quantities are unchecked. Measured with Al alone, in other stacks: +40 mV for each 10¹⁴/cm² (Suarez-Segovia et al., IEEE Electron Device Letters), and +0.12 V for 0.56 nm of its oxide (Zheng et al., IEEE Transactions on Electron Devices, 2022). No measured shift was compared for Ca.", "limits": "There is no silicon channel, gate metal or fixed charge, and the layer was put at the interface by hand. The potentials have no explicit long-range electrostatics. PET-MAD's energies favour large dipoles more than r²SCAN's do, so it probably exaggerates differences between layers. The slab's free faces can set its gap. The melt's height is fixed by an assumed volume for each oxide, which the added thickness mostly repeats.", "note": "This is one small glass. Its step scatters from glass to glass by 0.6 to 1.2 V, depending on the layer, so only the mean of many is a prediction. A state's shares are as the DFT code divides it among the atoms, and another division would give other shares.", "zero_of_the_shifts": "The blank only adds HfO₂ to HfO₂, which should shift nothing, yet its vacuum step lies 0.26 ± 0.05 V from that of the stack with no layer, for an unknown cause. So the zero of these shifts is unsure by about that much, and those from the blank were mostly more negative than the measured ones.", "threshold_shift_of_all_cells_V": {"mean": -0.407, "standard_error": 0.08, "cells": 128, "mean_from_the_stack_with_no_layer": -0.143}, "r2SCAN": {"vacuum_step_hafnia_less_silica_eV": -1.762, "slab_gap_eV": 4.014, "highest_filled_state_shares": {"O": 0.95, "Si": 0.02, "Hf": 0.02, "Al": 0.0, "Ca": 0.01}, "lowest_empty_state_shares": {"O": 0.4, "Si": 0.0, "Hf": 0.6, "Al": 0.0, "Ca": 0.0}, "threshold_shift_V": 0.373, "largest_force_left_eV_per_angstrom": 0.088, "dopants": {"Al": {"effective_coordination_number": 3.96, "oxygen_bond_angstrom": 1.756, "share_of_its_oxygens_on_Si": 0.25, "share_of_its_oxygens_on_Hf": 0.81}, "Ca": {"effective_coordination_number": 4.64, "oxygen_bond_angstrom": 2.325, "share_of_its_oxygens_on_Si": 0.28, "share_of_its_oxygens_on_Hf": 0.83}}, "Si_O_Si_bridges": 43, "oxygens_on_one_Si": 10, "O_O_bonds": 0}, "structure_from_the_learned_potentials": {"cell_angstrom": [10.5, 10.5, 28.0], "elements": "O O O Si O O Si Si O O O O O O Si O O Si Si O O O Si O O Si Si Si Si O O O Si Si O O O O O O O O O Si O Si O O O O O O Si Si Si O Si O Si O Si O O Si O Si Si O O O O O O O Hf O O O Hf O O O Hf O O O O Hf Hf Hf O Hf Hf Hf O Hf Hf O Hf O Hf Hf O O O Hf Hf O O O O O Hf O O O Hf O O O Hf Hf O Hf O Hf Hf O O O O O O O O O Hf O O O O O O O O O O O O Al Ca O Al Ca Ca Ca Al O Al O O O", "tags": "001010111011001110000110000011110101011110001100110011000111111100001100212122211211121222112121112111212212211112122212222121111112221122221212111111111111111111", "positions_angstrom": [[1.993, 1.491, 8.63], [4.124, 2.274, 7.234], [3.766, 10.26, 12.641], [9.264, 4.665, 5.709], [8.644, 9.121, 9.895], [5.684, 2.677, 5.202], [4.968, 9.206, 9.109], [4.737, 3.665, 10.524], [8.031, 1.086, 9.863], [8.797, 4.752, 7.264], [7.553, 6.839, 10.381], [0.812, 5.828, 9.615], [2.145, 7.383, 7.694], [10.11, 0.345, 8.386], [6.27, 6.199, 9.612], [0.565, 10.324, 11.675], [3.559, 3.555, 9.423], [0.971, 0.713, 7.623], [4.201, 2.12, 5.628], [4.209, 0.537, 5.266], [8.827, 8.846, 5.719], [4.213, 2.998, 11.895], [8.671, 10.416, 8.963], [0.707, 1.694, 6.34], [6.186, 9.282, 5.698], [2.077, 8.446, 6.461], [9.853, 7.606, 6.029], [4.667, 9.713, 6.086], [6.55, 1.124, 10.515], [2.083, 8.208, 11.972], [8.39, 4.881, 11.753], [6.742, 5.038, 8.554], [0.854, 7.152, 8.658], [9.171, 3.654, 11.131], [7.365, 2.613, 7.333], [4.171, 5.055, 13.924], [4.688, 10.034, 7.675], [5.524, 7.618, 9.031], [9.737, 7.974, 11.834], [0.803, 8.391, 9.724], [7.203, 8.661, 12.186], [10.065, 7.369, 7.655], [2.804, 2.816, 5.055], [7.881, 3.848, 8.25], [3.652, 9.13, 10.087], [7.543, 2.015, 13.15], [1.689, 9.894, 7.066], [1.978, 3.761, 7.332], [0.322, 3.757, 11.169], [5.365, 5.202, 10.598], [3.549, 8.567, 5.786], [7.71, 10.076, 7.722], [3.54, 8.971, 11.697], [1.162, 5.216, 11.117], [2.926, 2.761, 8.2], [8.186, 3.61, 5.036], [1.425, 3.113, 5.946], [5.861, 10.263, 9.976], [6.066, 7.944, 13.119], [7.953, 1.418, 14.576], [8.27, 8.116, 11.085], [8.902, 2.417, 12.239], [6.673, 1.068, 12.15], [0.606, 8.796, 11.288], [9.304, 6.249, 5.292], [7.235, 2.443, 5.71], [7.643, 9.903, 6.112], [7.726, 0.898, 5.42], [8.724, 3.485, 9.58], [2.747, 5.218, 11.397], [0.268, 4.088, 5.376], [0.856, 7.983, 5.477], [8.248, 4.856, 22.911], [1.677, 0.366, 17.812], [1.704, 3.103, 22.535], [0.711, 8.102, 16.183], [8.246, 1.357, 22.907], [0.232, 10.105, 21.15], [9.619, 8.354, 21.437], [4.043, 4.892, 19.276], [6.579, 3.362, 13.388], [0.23, 3.106, 21.148], [4.093, 10.052, 14.622], [9.291, 1.327, 19.37], [9.595, 8.634, 19.122], [2.955, 10.111, 20.952], [1.776, 5.997, 14.847], [1.704, 10.104, 22.538], [1.705, 6.603, 22.531], [6.955, 6.604, 22.539], [6.543, 6.459, 13.41], [2.793, 3.387, 18.819], [4.371, 8.356, 21.434], [2.919, 6.699, 18.867], [2.999, 8.356, 22.904], [3.296, 10.008, 18.75], [8.023, 2.745, 18.852], [6.511, 3.321, 17.385], [6.951, 3.104, 22.536], [3.571, 2.823, 17.037], [5.23, 1.696, 17.196], [7.932, 4.569, 16.297], [0.556, 1.355, 22.964], [5.906, 2.559, 10.072], [2.999, 4.854, 22.902], [9.618, 1.354, 21.436], [1.835, 1.844, 16.016], [5.807, 8.358, 22.964], [5.48, 3.103, 21.146], [4.269, 8.294, 19.342], [6.738, 1.108, 18.575], [3.244, 8.134, 14.524], [4.336, 3.149, 13.814], [2.957, 6.606, 20.948], [6.967, 8.569, 18.33], [5.483, 6.606, 21.149], [4.366, 1.354, 21.436], [0.558, 4.857, 22.961], [9.129, 10.411, 17.014], [8.206, 10.105, 20.953], [6.954, 10.104, 22.536], [9.616, 4.855, 21.436], [8.249, 8.354, 22.909], [2.815, 6.316, 13.166], [0.558, 8.352, 22.962], [0.37, 9.34, 17.645], [8.029, 10.051, 18.815], [4.612, 7.805, 12.24], [1.815, 8.454, 18.77], [2.463, 2.639, 14.263], [3.456, 6.98, 17.004], [8.205, 6.604, 20.953], [0.233, 6.604, 21.142], [5.806, 4.854, 22.961], [9.712, 5.44, 16.788], [9.247, 4.511, 19.182], [4.37, 4.854, 21.432], [5.805, 1.354, 22.962], [2.952, 3.1, 20.949], [2.997, 1.356, 22.912], [1.522, 5.201, 18.752], [8.202, 3.108, 20.952], [3.999, 1.467, 19.194], [5.485, 10.106, 21.143], [0.753, 5.954, 12.51], [8.929, 2.78, 17.003], [4.528, 10.182, 17.102], [2.387, 0.093, 15.333], [4.99, 1.501, 15.127], [0.088, 4.472, 17.961], [5.6, 7.842, 16.745], [1.095, 3.033, 17.666], [9.097, 1.353, 15.916], [0.753, 1.664, 12.819], [8.281, 6.752, 18.628], [10.155, 6.372, 14.499], [2.283, 7.38, 15.776], [6.983, 6.096, 16.934], [7.349, 4.981, 13.12], [5.818, 8.813, 14.473], [0.102, 1.604, 15.114], [8.456, 4.883, 14.462]]}, "structure_after_r2SCAN": {"cell_angstrom": [10.5, 10.5, 28.0], "elements": "O O O Si O O Si Si O O O O O O Si O O Si Si O O O Si O O Si Si Si Si O O O Si Si O O O O O O O O O Si O Si O O O O O O Si Si Si O Si O Si O Si O O Si O Si Si O O O O O O O Hf O O O Hf O O O Hf O O O O Hf Hf Hf O Hf Hf Hf O Hf Hf O Hf O Hf Hf O O O Hf Hf O O O O O Hf O O O Hf O O O Hf Hf O Hf O Hf Hf O O O O O O O O O Hf O O O O O O O O O O O O Al Ca O Al Ca Ca Ca Al O Al O O O", "tags": "001010111011001110000110000011110101011110001100110011000111111100001100212122211211121222112121112111212212211112122212222121111112221122221212111111111111111111", "positions_angstrom": [[1.993, 1.491, 8.63], [4.124, 2.274, 7.234], [3.746, 10.304, 12.508], [9.264, 4.665, 5.709], [8.697, 9.114, 9.857], [5.684, 2.677, 5.202], [4.952, 9.2, 9.085], [4.747, 3.681, 10.477], [8.006, 1.063, 9.86], [8.797, 4.752, 7.264], [7.539, 6.883, 10.361], [0.811, 5.788, 9.54], [2.145, 7.383, 7.694], [10.11, 0.345, 8.386], [6.273, 6.216, 9.594], [0.527, 10.33, 11.606], [3.57, 3.593, 9.384], [0.971, 0.713, 7.623], [4.201, 2.12, 5.628], [4.209, 0.537, 5.266], [8.827, 8.846, 5.719], [4.194, 2.995, 11.822], [8.673, 10.423, 8.952], [0.707, 1.694, 6.34], [6.186, 9.282, 5.698], [2.077, 8.446, 6.461], [9.853, 7.606, 6.029], [4.667, 9.713, 6.086], [6.513, 1.131, 10.47], [2.063, 8.236, 11.929], [8.385, 4.892, 11.587], [6.761, 5.043, 8.562], [0.854, 7.152, 8.658], [9.184, 3.64, 11.058], [7.365, 2.613, 7.333], [4.179, 5.128, 13.844], [4.688, 10.034, 7.675], [5.518, 7.618, 9.001], [9.702, 7.998, 11.854], [0.784, 8.364, 9.727], [7.174, 8.766, 12.09], [10.065, 7.369, 7.655], [2.804, 2.816, 5.055], [7.881, 3.848, 8.25], [3.6, 9.116, 10.0], [7.487, 2.083, 13.058], [1.689, 9.894, 7.066], [1.978, 3.761, 7.332], [0.336, 3.726, 11.113], [5.387, 5.211, 10.592], [3.549, 8.567, 5.786], [7.71, 10.076, 7.722], [3.509, 8.996, 11.609], [1.168, 5.187, 11.03], [2.926, 2.761, 8.2], [8.186, 3.61, 5.036], [1.425, 3.113, 5.946], [5.814, 10.263, 9.97], [6.046, 8.011, 12.999], [7.843, 1.495, 14.495], [8.262, 8.157, 11.054], [8.87, 2.438, 12.178], [6.613, 1.11, 12.101], [0.576, 8.797, 11.273], [9.304, 6.249, 5.292], [7.235, 2.443, 5.71], [7.643, 9.903, 6.112], [7.726, 0.898, 5.42], [8.774, 3.417, 9.513], [2.752, 5.206, 11.319], [0.268, 4.088, 5.376], [0.856, 7.983, 5.477], [8.148, 4.89, 22.656], [1.606, 0.403, 17.562], [1.604, 3.137, 22.28], [0.632, 8.169, 15.945], [8.146, 1.391, 22.652], [0.132, 10.139, 20.895], [9.519, 8.388, 21.182], [3.959, 4.933, 19.028], [6.548, 3.448, 13.261], [0.13, 3.14, 20.893], [4.047, 10.103, 14.499], [9.2, 1.364, 19.122], [9.511, 8.672, 18.887], [2.855, 10.145, 20.697], [1.718, 6.048, 14.69], [1.605, 10.138, 22.282], [1.605, 6.637, 22.276], [6.855, 6.638, 22.284], [6.564, 6.535, 13.265], [2.712, 3.432, 18.58], [4.271, 8.39, 21.179], [2.812, 6.728, 18.633], [2.899, 8.39, 22.648], [3.214, 10.04, 18.504], [7.939, 2.784, 18.616], [6.447, 3.343, 17.123], [6.852, 3.138, 22.281], [3.504, 2.87, 16.811], [5.165, 1.74, 16.987], [7.885, 4.61, 16.049], [0.456, 1.389, 22.708], [5.912, 2.581, 10.011], [2.899, 4.888, 22.647], [9.518, 1.388, 21.181], [1.765, 1.897, 15.809], [5.708, 8.392, 22.709], [5.381, 3.137, 20.891], [4.176, 8.326, 19.093], [6.659, 1.139, 18.346], [3.233, 8.18, 14.397], [4.293, 3.219, 13.721], [2.857, 6.64, 20.693], [6.895, 8.595, 18.064], [5.383, 6.64, 20.894], [4.266, 1.388, 21.181], [0.458, 4.891, 22.706], [9.06, 10.46, 16.792], [8.107, 10.139, 20.698], [6.854, 10.138, 22.281], [9.517, 4.889, 21.181], [8.149, 8.388, 22.654], [2.803, 6.341, 13.048], [0.458, 8.386, 22.707], [0.29, 9.386, 17.414], [7.939, 10.079, 18.566], [4.6, 7.839, 12.13], [1.725, 8.493, 18.525], [2.402, 2.747, 14.096], [3.378, 6.988, 16.794], [8.105, 6.638, 20.698], [0.133, 6.638, 20.887], [5.707, 4.888, 22.706], [9.632, 5.509, 16.586], [9.168, 4.554, 18.961], [4.27, 4.888, 21.177], [5.705, 1.388, 22.707], [2.852, 3.134, 20.694], [2.898, 1.39, 22.657], [1.426, 5.237, 18.51], [8.103, 3.142, 20.697], [3.924, 1.497, 18.947], [5.385, 10.14, 20.888], [0.733, 5.983, 12.365], [8.906, 2.861, 16.815], [4.433, 10.209, 16.845], [2.293, 0.164, 15.062], [4.945, 1.553, 14.94], [-0.006, 4.496, 17.73], [5.511, 7.822, 16.51], [1.018, 3.067, 17.453], [9.054, 1.421, 15.744], [0.78, 1.694, 12.667], [8.219, 6.782, 18.367], [10.103, 6.486, 14.284], [2.207, 7.44, 15.591], [6.922, 6.118, 16.682], [7.327, 5.046, 12.93], [5.791, 8.875, 14.344], [0.034, 1.679, 14.911], [8.465, 4.94, 14.244]]}, "run_times": ["melt and quench of 2 cells with the learned potential PET-MAD, 64 runs (162 atoms): 1,917 to 4,628 s each on 4 vCPUs (AMD EPYC, Intel Xeon).", "r²SCAN relaxation, 128 runs (162 atoms): 103 to 1,247 s each on 16 vCPUs (AMD EPYC, Intel Xeon).", "HSE06 single point, 4 runs (162 atoms): 404 to 486 s each on 16 vCPUs (AMD EPYC)."]}